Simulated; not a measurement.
{"reaction": "[Zr(OH)₄(H₂O)₂] + C₄H₆O₆ ⇌ [Zr(C₄H₃O₆)(OH)(H₂O)₄] + H₂O", "what": "Exchange of hydroxide, oxide or water for C₄H₆O₆, to give Zr(IV) with 1 × L-tartrate, at a net charge of 0", "ligand": {"name": "L-tartrate", "as_a_neutral_molecule": "C₄H₆O₆", "SMILES_without_its_movable_protons,_and_with_its_donors_numbered": "[O-:2]C(=[O:3])[C@H]([O-:1])[C@@H]([O-:6])C([O-:4])=[O:5]"}, "about": "An equilibrium in water at 25 °C and infinite dilution, of the sort that decides what wet etches, cleans and polishes dissolve and keep in solution. A complex here has one central atom, and is given in its lowest form found, with whatever number of bound waters that has. Ions and ligands are crossed to fill series, so many of these species would really precipitate, polymerise or react further, or form too slowly to be seen, and none of that is considered.", "series": ["Exchange of hydroxide, oxide or water for C₄H₆O₆, to give M(IV) with 1 × L-tartrate, at a net charge of 0", "Exchange of hydroxide, oxide or water for L, with a charge of 0, to give Zr(IV) with 1 × L, at a net charge of 0", "Exchange of hydroxide, oxide or water for C₄H₆O₆, to give Zr(IV) with n × L-tartrate, at a net charge of 0", "Exchange of hydroxide, oxide or water for C₄H₆O₆, to give Zr(IV) with 1 × L-tartrate, at a net charge of q"], "method": {"solvent": "There are two models of the water, both inside a continuum. The fuller one gives each solute 12 explicit outer waters, beyond any that are bound to its centre. The other has no outer waters. The continuum has no hydrogen bonds, and hydrates small or highly charged ions too weakly, so without outer waters a reaction that neutralises charge is often too favourable by many powers of ten.", "structures": "The learned potential OrbMol-v2, with a cheap continuum and corrections from DFT, searched the number of bound waters, the donors, the protons' places, the shape and the conformation. The lowest forms were then relaxed in B3LYP-D4 by PySCF, in C-PCM water with SMD's radii, with def2-SVP on H to F, def2-TZVP on heavier atoms (less the main groups' f functions), and diffuse functions on N, chalcogens and halogens. They were ranked by their free energy in ωB97M-V, the main method, less 8 kJ/mol for each bound water, which is our estimate of its gain from outer waters. The lowest was given outer waters, as were any close second and any likely form with one or two more bound waters, which may last only among outer ones. The lowest of those was then taken, by that method and the potential's vibrations, or by DFT's own where those were in doubt. It's used in every method. The model with no outer waters uses the form from which that cluster was begun, which needn't be its own lowest. Except under its clusters, a species is described below as it is with no outer waters.", "outer_waters": "The learned potential searched about 250 arrangements of the outer waters on that form, and B3LYP-D4 relaxed the whole of the likeliest cluster in which the solute keeps its protons and ligands. Its vibrations are from one-sided differences of DFT's forces, less the potential's estimate of their anharmonic error. A solute X has the chemical potential of X(H₂O)₁₂, less that of (H₂O)₁₂ at a twelfth of the liquid's concentration. One minimum so stands for the liquid's many arrangements. Bound waters may come off as it relaxes, which leaves more than 12 outer ones, and those further ones are subtracted at water's own chemical potential. The solute's conformation isn't searched again among the waters, so it may keep an inner hydrogen bond that they would really open. A free ligand, or an ion with only water's ligands, usually has the mean of two or three independent searches. Any CCSD(T) value with outer waters is ωB97M-V's, plus what CCSD(T) changes in the reaction without them, in which each proton is for this counted as H₃O⁺ less H₂O. There is none if a species has another form among the waters.", "free_energies": "All methods share the terms for nuclear motion: a rigid rotor with B3LYP-D4's unscaled harmonic vibrations, from differences of its forces, with Grimme's free-rotor entropy for modes under about 100 cm⁻¹. Small imaginary wavenumbers, which waters' nearly free turns often give, count as real. The terms include the spin's multiplicity and the symmetry number, which for a complex and its clusters is that of its donors on the nearest ideal polyhedron, halved if it's chiral and its ligand isn't. A linear complex has the whole molecule's, if that is larger. Other forms, conformers and orbital degeneracy aren't counted. Solutes are at 1 mol/L, and water is the pure liquid.", "stand_ins": "So it searched again, with a closed-shell element standing in for the centre, for the outer waters of [Zr(OH)₄(H₂O)₂], and for the outer waters of [Zr(C₄H₃O₆)(OH)(H₂O)₃]. DFT relaxed both results with the real element, and the second was taken if it was clearly lower or a new form.", "energies": "Final energies are single points by PySCF, in the def2-TZVPD basis with density fitting, in SMD's continuum of water at 25 °C, with SMD18's radii for Br and I and at least 2 Å for each metal. Elements past Kr have def2's scalar-relativistic core potentials, and there is no other relativity, no spin–orbit coupling and no counterpoise correction. The second continuum is C-PCM, with 1.2 times the van der Waals radii (1.32 Å for H, and at least 2.4 Å for metals) and no surface tensions. The values in a vacuum are on the same structures. There most ions with two or more negative charges don't bind their last electrons, which only the basis holds in. ", "water": "With outer waters, a water molecule's chemical potential is the step from (H₂O)₁₂ to (H₂O)₁₃, by the means of about 16 searches of each. Without them, it's that of one molecule in the continuum, at 55.34 mol/L.", "properties": "Charges, spins and Wiberg's bond orders are of ωB97M-V's orbitals in SMD, in intrinsic atomic orbitals that are built on the free atoms' Hartree–Fock orbitals. The frontier levels are that calculation's too, where the lowest empty one is often a diffuse state, and the dipole is about the centre of mass.", "tests": "Of 464 species that were searched again with twice the starts, 13 came out over 14 kJ/mol lower with outer waters, which is 2.5 powers of ten in a constant, and 13 as much higher. The largest fall was 25 kJ/mol. Of 925 searches of outer waters on ions that had several, 1 ended over 25 kJ/mol above their middle one, or the lower of two. Such a stray is left out, but wouldn't be noticed in a complex with a ligand, which nearly always has only one. In 189 reactions with no outer waters, ωB97M-V/def2-QZVPPD was 2.9 kJ/mol from the main method on average (4.2% of their free energies' mean size). In 189 reactions with no outer waters, ωB97M-V by Psi4 was 0.9 kJ/mol from the main method on average (1.3% of their free energies' mean size).", "runs": "The runs below include those on rival forms, whose warnings needn't apply to the forms that are used."}, "results": [{"model": "with 12 outer waters", "equation": "[Zr(OH)₄(H₂O)₂] + C₄H₆O₆ ⇌ [Zr(C₄H₃O₆)(OH)(H₂O)₄] + H₂O", "known_error": "We found too few measured constants of this sort to check it. As a rough guide, this is the check of our binding constants. Against 553 binding constants that were measured, or follow from measured constants, ωB97M-V's values with 12 outer waters were 2.5 powers of ten off on average (50% of their mean size), with a mean error of +1.8.", "scatter": "Independent searches of one solute's outer waters scatter by about 6 kJ/mol, which here is a standard deviation of about 1.3 in the value.", "log₁₀ K of exchange": {"ωB97M-V": 12.1, "PBE0-D3(BJ)": 9.3, "r²SCAN-D4": 10.5}, "agreement": "The 3 methods agree in sign, and span 2.8, or 23% of ωB97M-V's value. They share the structures and the model of the water, whose errors aren't in that spread."}, {"model": "with no outer waters", "equation": "[Zr(OH)₄(H₂O)₂] + C₄H₆O₆ ⇌ [Zr(C₄H₃O₆)(OH)(H₂O)₃] + 2 H₂O", "known_error": "We found too few measured constants of this sort to check it. As a rough guide, this is the check of our binding constants. Against 553 binding constants that were measured, or follow from measured constants, ωB97M-V's values with no outer waters were 9.3 powers of ten off on average (185% of their mean size), with a mean error of +9.3.", "log₁₀ K of exchange": {"ωB97M-V": 11.7, "PBE0-D3(BJ)": 10.9, "r²SCAN-D4": 11.0, "LC-ωPBE-D3(BJ)": 12.1}, "agreement": "The 4 methods agree in sign, and span 1.2, or 10% of ωB97M-V's value. They share the structures and the model of the water, whose errors aren't in that spread.", "in_another_continuum": {"ωB97M-V in C-PCM": 10.5}}], "free_energy's_parts_kJ_per_mol": {"ωB97M-V energy in a vacuum": 5.7, "ωB97M-V SMD solvation": -80.7, "B3LYP-D4 nuclear motion, with spin and symmetry": 8.4, "total with no outer waters": -66.6, "ωB97M-V change to the model with outer waters": -2.7, "total with 12 outer waters": -69.3}, "species": [{"species": "[Zr(OH)₄(H₂O)₂]", "spin": "singlet", "coordination_number": 6, "shape": "distorted octahedral", "opposite_each_other": ["H₂O and OH", "H₂O and OH", "OH and OH"], "bonds_to_the_centre": [{"donor": "OH", "B3LYP-D4_lengths_Å": [2.015, 2.015, 2.033, 2.061], "ωB97M-V_bond_orders": [0.83, 0.83, 0.79, 0.7]}, {"donor": "H₂O", "B3LYP-D4_lengths_Å": [2.362, 2.386], "ωB97M-V_bond_orders": [0.27, 0.25]}], "ωB97M-V_charges_e": {"Zr": 1.71, "H₂O, on average": 0.15, "OH, on average": -0.51}, "most_positive_proton": {"on": "O", "ωB97M-V_charge_e": 0.434, "B3LYP-D4_bond_length_Å": 0.97}, "ωB97M-V_levels_eV": {"highest filled": -10.62, "lowest empty": 0.563}, "ωB97M-V_dipole_D": 12.21, "ωB97M-V_SMD_solvation_energy_kJ_per_mol": -176.8, "B3LYP-D4_zero_point_energy_kJ_per_mol": 250.1, "symmetry_number": 2, "searched": {"relaxations by the learned potential": 264, "constitutions ranked by DFT": 14, "forms that DFT began to relax": 6}, "other_forms": [{"form": "[Zr(OH)₄(H₂O)]", "spin": "singlet", "shape": "trigonal bipyramidal", "donors": {"OH": 4, "H₂O": 1}, "free_energy_above_it_with_no_outer_waters_kJ_per_mol": {"ωB97M-V": 7.4, "PBE0-D3(BJ)": 0.7, "r²SCAN-D4": 7.3, "LC-ωPBE-D3(BJ)": 3.1}}, {"form": "[Zr(OH)₄(H₂O)₃]", "spin": "singlet", "shape": "capped octahedral", "donors": {"H₂O": 3, "OH": 4}, "free_energy_above_it_with_no_outer_waters_kJ_per_mol": {"ωB97M-V": 27.1, "PBE0-D3(BJ)": 32.0, "r²SCAN-D4": 24.3, "LC-ωPBE-D3(BJ)": 34.2}}], "its_clusters_with_outer_waters": [{"hydrogen_bonds_given_to_the_outer_waters": 7, "hydrogen_bonds_taken_from_them": 5, "ωB97M-V_charge_on_them_e": 0.01, "B3LYP-D4_bonds_to_the_centre_Å": {"OH": [2.018, 2.043, 2.054, 2.1], "H₂O": [2.294, 2.315]}, "ωB97M-V_chemical_potential_less_that_with_no_outer_waters_kJ_per_mol": -18.4}, {"hydrogen_bonds_given_to_the_outer_waters": 7, "hydrogen_bonds_taken_from_them": 4, "ωB97M-V_charge_on_them_e": 0.1, "B3LYP-D4_bonds_to_the_centre_Å": {"OH": [2.018, 2.028, 2.04, 2.074], "H₂O": [2.307, 2.366]}, "ωB97M-V_chemical_potential_less_that_with_no_outer_waters_kJ_per_mol": -4.7}, {"hydrogen_bonds_given_to_the_outer_waters": 8, "hydrogen_bonds_taken_from_them": 7, "ωB97M-V_charge_on_them_e": -0.05, "B3LYP-D4_bonds_to_the_centre_Å": {"OH": [2.003, 2.031, 2.077, 2.115], "H₂O": [2.304, 2.339]}, "ωB97M-V_chemical_potential_less_that_with_no_outer_waters_kJ_per_mol": -9.5}]}, {"species": "C₄H₆O₆", "spin": "singlet", "the_ligands'_movable_protons_are_on": {"carboxyl O": 2, "alcohol O": 2}, "most_positive_proton": {"on": "O", "ωB97M-V_charge_e": 0.438, "B3LYP-D4_bond_length_Å": 0.977}, "ωB97M-V_most_negative_donor's_charge_e": -0.63, "ωB97M-V_levels_eV": {"highest filled": -10.452, "lowest empty": 0.773}, "ωB97M-V_dipole_D": 5.71, "ωB97M-V_SMD_solvation_energy_kJ_per_mol": -78.4, "B3LYP-D4_zero_point_energy_kJ_per_mol": 299.2, "symmetry_number": 1, "searched": {"relaxations by the learned potential": 220, "constitutions ranked by DFT": 1, "forms that DFT began to relax": 5}, "its_clusters_with_outer_waters": [{"hydrogen_bonds_given_to_the_outer_waters": 3, "hydrogen_bonds_taken_from_them": 6, "ωB97M-V_charge_on_them_e": 0.05, "ωB97M-V_chemical_potential_less_that_with_no_outer_waters_kJ_per_mol": 4.9}, {"hydrogen_bonds_given_to_the_outer_waters": 4, "hydrogen_bonds_taken_from_them": 5, "ωB97M-V_charge_on_them_e": 0.13, "ωB97M-V_chemical_potential_less_that_with_no_outer_waters_kJ_per_mol": 5.6}, {"hydrogen_bonds_given_to_the_outer_waters": 3, "hydrogen_bonds_taken_from_them": 4, "ωB97M-V_charge_on_them_e": 0.14, "ωB97M-V_chemical_potential_less_that_with_no_outer_waters_kJ_per_mol": -3.9}]}, {"species": "[Zr(C₄H₃O₆)(OH)(H₂O)₃]", "spin": "singlet", "coordination_number": 7, "shape": "pentagonal bipyramidal", "opposite_each_other": ["OH and carboxyl O of C₄H₃O₆"], "bonds_to_the_centre": [{"donor": "alcohol O of C₄H₃O₆", "B3LYP-D4_lengths_Å": [2.046], "ωB97M-V_bond_orders": [0.73]}, {"donor": "carboxyl O of C₄H₃O₆", "B3LYP-D4_lengths_Å": [2.181, 2.189], "ωB97M-V_bond_orders": [0.49, 0.42]}, {"donor": "OH", "B3LYP-D4_lengths_Å": [1.947], "ωB97M-V_bond_orders": [1.01]}, {"donor": "H₂O", "B3LYP-D4_lengths_Å": [2.3, 2.303, 2.336], "ωB97M-V_bond_orders": [0.33, 0.33, 0.3]}], "ωB97M-V_charges_e": {"Zr": 1.71, "C₄H₃O₆": -1.91, "H₂O, on average": 0.19, "OH": -0.37}, "the_ligands'_movable_protons_are_on": {"alcohol O": 1}, "most_positive_proton": {"on": "O", "ωB97M-V_charge_e": 0.442, "B3LYP-D4_bond_length_Å": 0.972}, "ωB97M-V_levels_eV": {"highest filled": -9.599, "lowest empty": 0.563}, "ωB97M-V_dipole_D": 24.17, "ωB97M-V_SMD_solvation_energy_kJ_per_mol": -274.3, "B3LYP-D4_zero_point_energy_kJ_per_mol": 435.7, "symmetry_number": 1, "searched": {"relaxations by the learned potential": 792, "constitutions ranked by DFT": 96, "forms that DFT began to relax": 19}, "other_forms": [{"form": "[Zr(C₄H₄O₆)(OH)₂(H₂O)₂]", "spin": "singlet", "shape": "octahedral", "donors": {"carboxyl O of C₄H₄O₆": 2, "OH": 2, "H₂O": 2}, "the_ligands'_movable_protons_are_on": {"alcohol O": 2}, "free_energy_above_it_with_no_outer_waters_kJ_per_mol": {"ωB97M-V": 13.5, "PBE0-D3(BJ)": 7.1, "r²SCAN-D4": 6.5, "LC-ωPBE-D3(BJ)": 13.9}}, {"form": "[Zr(C₄H₄O₆)(OH)₂(H₂O)]", "spin": "singlet", "shape": "octahedral", "donors": {"carboxyl O of C₄H₄O₆": 2, "alcohol OH of C₄H₄O₆": 1, "OH": 2, "H₂O": 1}, "the_ligands'_movable_protons_are_on": {"alcohol O, bound to the centre": 1, "alcohol O": 1}, "free_energy_above_it_with_no_outer_waters_kJ_per_mol": {"ωB97M-V": 6.7, "PBE0-D3(BJ)": -0.2, "r²SCAN-D4": 6.4, "LC-ωPBE-D3(BJ)": 0.7}}], "B3LYP-D4_harmonic_wavenumbers_cm⁻¹": "34 47 62 79 94 100 108 128 136 153 156 187 199 208 224 242 247 262 280 283 286 316 326 328 352 371 375 390 393 427 432 520 533 564 577 586 591 628 643 736 765 864 872 971 1044 1114 1134 1192 1288 1302 1315 1318 1376 1430 1540 1546 1578 1642 1676 3004 3055 3666 3736 3739 3739 3812 3820 3822 3888", "B3LYP-D4_atoms_Å": "Zr 0.000 0.000 0.000; O -0.858 1.905 -0.628; C -1.520 2.582 0.262; O -2.125 3.630 0.032; C -1.498 1.911 1.644; O -0.382 1.071 1.700; C -2.781 1.071 1.892; O -3.896 1.905 2.110; C -3.085 0.038 0.790; O -2.092 -0.589 0.262; O -4.268 -0.157 0.488; H -1.462 2.689 2.426; H -2.561 0.475 2.799; O 0.527 -1.361 1.782; O -0.450 -0.063 -2.254; O 0.158 -2.199 -0.774; O 1.883 0.366 -0.330; H -4.654 1.468 1.679; H 0.643 -0.871 2.613; H 1.261 -1.994 1.720; H -1.082 0.598 -2.581; H -0.705 -0.920 -2.635; H 1.050 -2.585 -0.785; H -0.411 -2.855 -0.338; H 2.830 0.473 -0.464", "forms_compared_with_outer_waters": {"about": "Each is from its own search, and as DFT left it. Their free energies are by ωB97M-V and the learned potential's vibrations, and are unsure by about 10 kJ/mol. ", "forms": [{"form": "[Zr(C₄H₃O₆)(OH)(H₂O)₄]", "spin": "singlet", "shape": "dodecahedral", "donors": {"carboxyl O of C₄H₃O₆": 2, "alcohol O of C₄H₃O₆": 1, "H₂O": 4, "OH": 1}, "the_ligands'_movable_protons_are_on": {"alcohol O": 1}, "free_energy_kJ_per_mol": 0}, {"form": "[Zr(C₄H₃O₆)(OH)(H₂O)₃]", "spin": "singlet", "shape": "pentagonal bipyramidal", "donors": {"carboxyl O of C₄H₃O₆": 2, "alcohol O of C₄H₃O₆": 1, "H₂O": 3, "OH": 1}, "the_ligands'_movable_protons_are_on": {"alcohol O": 1}, "free_energy_kJ_per_mol": 0}, {"form": "[Zr(C₄H₄O₆)(OH)₂(H₂O)₂]", "spin": "singlet", "shape": "octahedral", "donors": {"carboxyl O of C₄H₄O₆": 2, "OH": 2, "H₂O": 2}, "the_ligands'_movable_protons_are_on": {"alcohol O": 2}, "free_energy_kJ_per_mol": 40}]}, "its_clusters_with_outer_waters": [{"its_form_in_this_cluster": {"form": "[Zr(C₄H₃O₆)(OH)(H₂O)₄]", "spin": "singlet", "shape": "dodecahedral", "donors": {"carboxyl O of C₄H₃O₆": 2, "alcohol O of C₄H₃O₆": 1, "H₂O": 4, "OH": 1}, "the_ligands'_movable_protons_are_on": {"alcohol O": 1}}, "hydrogen_bonds_given_to_the_outer_waters": 7, "hydrogen_bonds_taken_from_them": 7, "ωB97M-V_charge_on_them_e": 0.07, "B3LYP-D4_bonds_to_the_centre_Å": {"alcohol O of C₄H₃O₆": [2.07], "carboxyl O of C₄H₃O₆": [2.238, 2.24], "OH": [2.105], "H₂O": [2.281, 2.289, 2.294, 2.375]}, "ωB97M-V_chemical_potential_less_that_with_no_outer_waters_kJ_per_mol": -29.4}], "the_first_cluster's_B3LYP-D4_atoms_Å": "Zr 0.000 0.000 0.000; O 1.296 1.397 -1.177; C 0.737 2.146 -2.052; O 1.353 2.884 -2.841; C -0.790 1.994 -2.092; O -1.209 1.433 -0.878; C -1.199 1.054 -3.260; O -1.089 1.700 -4.507; C -0.391 -0.247 -3.235; O -0.125 -0.754 -2.103; O -0.023 -0.747 -4.319; H -1.265 2.974 -2.268; H -2.250 0.772 -3.059; O -1.363 -1.824 -0.147; O 0.464 -1.386 1.872; O 1.876 -1.217 -0.490; O 1.078 1.116 1.422; O -1.702 0.285 1.512; H -0.706 1.051 -5.125; H -1.780 -2.208 0.671; H -0.899 -2.568 -0.590; H 1.310 -1.188 2.300; H 0.424 -2.372 1.785; H 2.249 -1.062 -1.408; H 2.601 -1.024 0.153; H 1.316 1.993 1.084; H -2.445 0.876 1.232; H -1.377 0.623 2.385; O 2.853 -0.914 -2.967; H 2.067 -0.885 -3.539; H 3.260 -0.007 -3.035; O 4.935 1.636 -0.446; H 5.870 1.386 -0.409; H 4.482 1.031 0.188; O -0.381 1.313 3.643; H -0.112 0.638 4.285; H 0.305 1.278 2.920; O -2.374 -3.133 1.984; H -1.528 -3.626 2.058; H -2.416 -2.584 2.782; O 0.612 -3.664 -1.094; H 0.514 -3.640 -2.082; H 1.132 -2.859 -0.881; O 0.196 -4.099 1.610; H 0.324 -4.207 0.643; H 0.807 -4.716 2.038; O 3.883 1.596 -3.015; H 3.060 2.131 -2.957; H 4.269 1.632 -2.107; O 3.527 -0.012 1.284; H 3.897 -0.294 2.133; H 2.677 0.466 1.488; O 0.597 -3.497 -3.827; H 0.403 -2.554 -4.025; H 1.578 -3.565 -3.885; O 3.010 -5.127 -1.287; H 3.564 -4.890 -0.528; H 2.139 -4.708 -1.105; O -3.520 1.922 0.302; H -2.716 1.891 -0.283; H -3.542 2.821 0.664; O 3.406 -3.598 -3.614; H 3.379 -4.110 -2.775; H 3.405 -2.656 -3.343"}], "run_times": ["a search by a learned potential (OrbMol-v2, with a cheap continuum), with single points by B3LYP-D4 in C-PCM water in PySCF, 2 runs (3 to 21 atoms): 18 to 189 s each on 8 vCPUs (AMD EPYC).", "relaxation of the likeliest forms by B3LYP-D4 in C-PCM water, in PySCF, 2 runs (16 to 18 atoms): 200 to 296 s each on 8 vCPUs (AMD EPYC, Intel Xeon).", "a search by a learned potential (OrbMol-v2, with a cheap continuum), with single points and forces by B3LYP-D4 in C-PCM water in PySCF (21 atoms): 198 s on 8 vCPUs (Intel Xeon).", "relaxation of the likeliest forms by B3LYP-D4 in C-PCM water, in PySCF (3 atoms): 17 s on 4 vCPUs (AMD EPYC).", "vibrations by B3LYP-D4 in C-PCM water, in PySCF, 2 runs (3 to 12 atoms): 5 to 289 s each on 4 vCPUs (AMD EPYC).", "def2-TZVPD single points in PySCF, in four functionals in SMD water, and in ωB97M-V also in C-PCM and a vacuum, 13 runs (3 to 22 atoms): 11 to 1,222 s each on 4 vCPUs (AMD EPYC, Intel Xeon).", "vibrations by B3LYP-D4 in C-PCM water, in PySCF, 6 runs (15 to 25 atoms): 182 to 1,331 s each on 16 vCPUs (AMD EPYC).", "a search for forms with more bound waters by a learned potential (OrbMol-v2, with a cheap continuum), with single points by B3LYP-D4 in C-PCM water in PySCF, 2 runs (21 to 28 atoms): 81 to 87 s each on 8 vCPUs (Intel Xeon).", "a search of outer waters by a learned potential (OrbMol-v2, with a cheap continuum), 9 runs (51 to 64 atoms): 627 to 1,247 s each on 32 vCPUs (AMD EPYC, Intel Xeon).", "relaxation with outer waters by B3LYP-D4 in C-PCM water, in PySCF, 9 runs (51 to 52 atoms): 500 to 943 s each on 16 vCPUs (AMD EPYC, Intel Xeon).", "a search of outer waters by a learned potential (OrbMol-v2, with a cheap continuum), with a closed-shell stand-in for the centre, 6 runs (51 to 64 atoms): 748 to 2,079 s each on 32 vCPUs (AMD EPYC, Intel Xeon).", "vibrations with outer waters by B3LYP-D4 in C-PCM water, in PySCF, 16 runs (51 to 64 atoms): 1,365 to 3,971 s each on 32 vCPUs (AMD EPYC, Intel Xeon).", "def2-TZVPD single points in PySCF, in three functionals in SMD water, 6 runs (51 to 52 atoms): 867 to 1,033 s each on 16 vCPUs (AMD EPYC, Intel Xeon).", "a search by a learned potential (OrbMol-v2, with a cheap continuum), with single points by B3LYP-D4 in C-PCM water in PySCF, 2 runs (16 to 34 atoms): 230 to 790 s each on 16 vCPUs (AMD EPYC).", "relaxation of the likeliest forms by B3LYP-D4 in C-PCM water, in PySCF, 3 runs (28 atoms): 598 to 1,126 s each on 16 vCPUs (AMD EPYC, Intel Xeon).", "a search by a learned potential (OrbMol-v2, with a cheap continuum), with single points and forces by B3LYP-D4 in C-PCM water in PySCF, 2 runs (34 atoms): 878 to 1,065 s each on 16 vCPUs (AMD EPYC).", "def2-TZVPD single points in PySCF, in four functionals in SMD water, and in ωB97M-V also in C-PCM and a vacuum, 7 runs (25 to 28 atoms): 738 to 1,147 s each on 8 vCPUs (Intel Xeon).", "relaxation with outer waters by B3LYP-D4 in C-PCM water, in PySCF, 6 runs (61 to 64 atoms): 807 to 1,985 s each on 32 vCPUs (AMD EPYC).", "def2-TZVPD single points in PySCF, in three functionals in SMD water, 3 runs (61 to 64 atoms): 1,146 to 1,568 s each on 32 vCPUs (AMD EPYC, Intel Xeon)."]}